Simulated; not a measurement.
{"formula": "Y2Ir4Ga3Sn", "space_group": "P-4m2", "property": "Mössbauer parameters", "of": {"nucleus": "119Sn"}, "method": {"name": "r²SCAN", "program": "dft", "known_error": "In our tests its isomer shifts missed 27 measured ones by 0.12 mm/s on average, and its splittings were typically a quarter off, and too large for tin(II)."}, "notes": ["The parameters are for atoms at rest. Velocities are for the γ ray of 23.87 keV. The splitting has the sign of eQVzz, for the excited level's tabulated quadrupole moment Q of −132 mb (Stone, IAEA, INDC(NDS)-0833, 2021).", "The isomer shift is against CaSnO₃ or SnO₂, from the density at the nucleus by a straight line that is fitted to the measured shifts of 27 sites. How well it ranks similar crystals hasn't been tested.", "Spin–orbit coupling is left out, which can move the gradients at and beside Ir and Sn. In our tests it moved some heavy elements' by next to nothing, and Bi's in Bi₂Se₃ by over half."], "structure": {"cell": {"a": 4.248, "c": 10.373}, "sites": [["Y", "2g", 0, 0.5, 0.2246], ["Ir", "1a", 0, 0, 0], ["Ir", "1b", 0.5, 0.5, 0], ["Ir", "2g", 0, 0.5, 0.6423], ["Ga", "1c", 0.5, 0.5, 0.5], ["Ga", "2g", 0, 0.5, 0.8765], ["Sn", "1d", 0, 0, 0.5]], "relaxed_in": "r²SCAN", "starting_structure": "a calculated one from the Alexandria database"}, "values": {"sites": {"Sn": {"isomer_shift_mm_per_s": 1.51, "quadrupole_splitting_mm_per_s": 0.37, "Vzz_1e21_V_per_m2": -4.44, "asymmetry": 0, "Vzz_axis": "along c"}}}, "ground_state": {"method": "r²SCAN", "program": "dft", "energy_above_hull_meV_per_atom": 36, "magnetic_order": "none"}, "notes_on_the_results": {"notes": ["By Löwdin's projections, Sn's valence shell holds 1.26 s and 2.63 p electrons, of which the p orbital along the axis of Vzz holds 0.95 electrons, and the two across it 0.84 each on average. These counts move charge from anions to cations, so they compare only between sites with like neighbours, and to about 0.03 electron. In our tests an imbalance of under 0.2 electron followed the gradient poorly. In a few test crystals an s electron was worth about +3.6 mm/s of shift, and a p electron −0.4."]}, "run_times": {"this_property": ["r²SCAN single point with electric field gradients (10 atoms, 2,250 k-points): 31 s on 16 vCPUs (AMD EPYC).", "r²SCAN single point with electric field gradients (10 atoms, 968 k-points): 53 s on 4 vCPUs (AMD EPYC).", "r²SCAN single point (10 atoms, 486 k-points): 41 s on 4 vCPUs (AMD EPYC).", "Together these used 15 vCPU-minutes."]}}